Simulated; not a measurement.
{"formula": "SrV3O7", "space_group": "Pnma", "property": "electric field gradients and quadrupole couplings", "method": {"name": "r²SCAN+U (U = 1 eV on V)", "program": "dft", "known_error": "In our tests on 74 crystals, none a known magnet or with a U, 83 quadrupole couplings lay typically 10% from the measured ones, but small ones can be far off, and in four salts with nearly degenerate d orbitals Fe's Mössbauer splittings were mostly 1.6 to 3 times too large."}, "notes": ["The gradients are for atoms at rest. Vzz is the tensor's principal value of largest size. A coupling is the size of eQVzz/h, for the isotope's tabulated quadrupole moment Q (Stone, IAEA, INDC(NDS)-0833, 2021). A site's number counts its element's sites in the structure's order.", "The gradients are those of the magnetic state, whose order, uneven filling of the orbitals or slight distortion can give a site a gradient or an asymmetry that the structure's symmetry forbids. Where it makes a site's atoms differ, the largest is given. An NQR line leaves out the hyperfine field of that order, which would split it.", "The remaining notes are on the crystal's structure and ground state.", "r²SCAN+U can choose the wrong magnetic order, or give one to a crystal that really has none.", "A U can give moments to a compound with one d electron that really has none, as it does the metal SrVO₃, and VO₂, whose ions really pair."], "caution": "Some of these results are doubtful; see the notes after them.", "structure": {"cell": {"a": 10.918, "b": 10.471, "c": 5.28}, "sites": [["Sr", "4c", 0.0726, 0.25, 0.2207], ["V", "4c", 0.293, 0.25, 0.7261], ["V", "8d", 0.1897, 0.5177, 0.7312], ["O", "4c", 0.4417, 0.25, 0.7178], ["O", "8d", 0.0455, 0.5516, 0.7415], ["O", "8d", 0.2273, 0.1201, 0.4923], ["O", "8d", 0.2315, 0.1203, 0.9653]], "relaxed_in": "r²SCAN+U (U = 1 eV on V)", "starting_structure": "a calculated one from the Materials Project"}, "values": {"sites": {"Sr": {"Vzz_1e21_V_per_m2": 6.65, "asymmetry": 0.81, "isotope": "87Sr", "quadrupole_coupling_size_MHz": 49.0, "highest_NQR_line_MHz": 7.71}, "V1": {"Vzz_1e21_V_per_m2": 7.38, "asymmetry": 0.19, "Vzz_axis": "along a (towards a neighbouring O)", "isotope": "51V", "quadrupole_coupling_size_MHz": 9.28, "highest_NQR_line_MHz": 1.98}, "V2": {"Vzz_1e21_V_per_m2": 7.52, "asymmetry": 0.02, "Vzz_axis": "towards a neighbouring O", "isotope": "51V", "quadrupole_coupling_size_MHz": 9.46, "highest_NQR_line_MHz": 2.03}, "O1": {"Vzz_1e21_V_per_m2": 0.66, "asymmetry": 0.97, "isotope": "17O", "quadrupole_coupling_size_MHz": 0.406, "highest_NQR_line_MHz": 0.108}, "O2": {"Vzz_1e21_V_per_m2": 0.49, "asymmetry": 0.43, "isotope": "17O", "quadrupole_coupling_size_MHz": 0.304, "highest_NQR_line_MHz": 0.088}, "O3": {"Vzz_1e21_V_per_m2": -2.57, "asymmetry": 0.75, "isotope": "17O", "quadrupole_coupling_size_MHz": 1.59, "highest_NQR_line_MHz": 0.439}, "O4": {"Vzz_1e21_V_per_m2": -2.69, "asymmetry": 0.76, "isotope": "17O", "quadrupole_coupling_size_MHz": 1.67, "highest_NQR_line_MHz": 0.459}}}, "ground_state": {"method": "r²SCAN+U", "program": "dft", "energy_above_hull_meV_per_atom": 10, "magnetic_order": "antiferromagnetic"}, "notes_on_the_results": {"notes": ["By Löwdin's projections, V1's d orbitals hold 3.27 electrons, and dxy + dx²−y² − (dxz + dyz)/2 − dz² is +0.36, with z along the axis of Vzz; V2's d orbitals hold 3.29 electrons, and dxy + dx²−y² − (dxz + dyz)/2 − dz² is +0.34, with z along the axis of Vzz. These counts move charge from anions to cations, so they compare only between sites with like neighbours, and to about 0.03 electron. A positive imbalance makes Vzz more positive, but uneven p orbitals, which aren't counted, often outweigh it.", "Where the asymmetry is near 1, Vzz's sign and axis say little.", "The remaining notes are on the crystal's structure and ground state.", "The electrons with a U may settle in several states, and this is the lowest that a search found in this cell."]}, "run_times": {"this_property": ["r²SCAN+U single point with electric field gradients (44 atoms, 72 k-points, spin-polarised): 72 s on 16 vCPUs (AMD EPYC).", "r²SCAN+U single point (44 atoms, 72 k-points, spin-polarised): 1.7 min on 16 vCPUs (AMD EPYC).", "Together these used 46 vCPU-minutes."]}}